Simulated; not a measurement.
{"formula": "Ca3SiO", "space_group": "Pm-3m", "property": "phonon spectrum", "method": {"name": "harmonic phonons by finite displacements in r²SCAN", "program": "Our DFT code for the forces and phonopy 4.13 for the interpolation, with our own scripts for the force constants and sums", "known_error": "In our tests of r²SCAN, 11 of 136 crystals with a measured structure had an imaginary mode, and in 7 crystals whose lowest mode was at 20i to 73i cm⁻¹, VASP's lay within 9 cm⁻¹ of it."}, "notes": ["The force constants are from frozen waves at 6 distinct wavevectors, on a superlattice that is at least 16 Å across. The softest waves were calculated again with more k-points.", "The zone's boundary is listed only where a wave doubles the cell.", "The dispersion's lines are in the reciprocal axes of the conventional cell, and run from Γ up to the wave that doubles the primitive cell. A point with * is interpolated, which is least sure for the lowest branches, and can make a real mode imaginary. Without the LO–TO splitting, its longitudinal modes may be too low at ζ = 0, and any interpolated point is less sure.", "A negative frequency is an imaginary one."], "caution": "Some of these results are doubtful; see the notes after them.", "values": {"has_imaginary_modes": true, "most_imaginary_frequency_cm-1": -38, "most_imaginary_at": "R", "highest_frequency_cm-1": 439, "optical_frequencies_at_gamma_cm-1": [135, 135, 135, 163, 163, 163, 270, 270, 270, 353, 353, 353], "frequencies_at_zone_boundary_cm-1": {"R": [-38, -38, -38, 193, 193, 193, 208, 208, 222, 222, 222, 375, 400, 400, 400], "M": [-30, 147, 147, 149, 149, 168, 198, 198, 208, 216, 250, 343, 354, 396, 396], "X": [100, 100, 137, 150, 150, 168, 168, 194, 212, 251, 251, 292, 356, 356, 439]}, "dispersion_cm-1": {"(ζ, 0, 0)": {"ζ = 0": [0, 0, 0, 135, 135, 135, 163, 163, 163, 270, 270, 270, 353, 353, 353], "ζ = 1/8*": [40, 40, 64, 135, 136, 136, 165, 165, 186, 267, 267, 274, 354, 354, 367], "ζ = 1/4*": [73, 73, 121, 136, 139, 139, 169, 169, 218, 261, 261, 281, 355, 355, 399], "ζ = 3/8*": [94, 94, 137, 146, 146, 167, 169, 169, 224, 254, 254, 289, 356, 356, 428], "ζ = 1/2": [100, 100, 137, 150, 150, 168, 168, 194, 212, 251, 251, 292, 356, 356, 439]}, "(ζ, ζ, 0)": {"ζ = 0": [0, 0, 0, 135, 135, 135, 163, 163, 163, 270, 270, 270, 353, 353, 353], "ζ = 1/8*": [54, 56, 87, 130, 137, 144, 167, 171, 198, 264, 265, 279, 354, 359, 375], "ζ = 1/4": [80, 100, 123, 132, 142, 167, 182, 182, 226, 247, 251, 300, 355, 374, 410], "ζ = 3/8*": [47, 132, 138, 145, 147, 166, 190, 203, 224, 231, 239, 326, 354, 389, 410], "ζ = 1/2": [-30, 147, 147, 149, 149, 168, 198, 198, 208, 216, 250, 343, 354, 396, 396]}, "(ζ, ζ, ζ)": {"ζ = 0": [0, 0, 0, 135, 135, 135, 163, 163, 163, 270, 270, 270, 353, 353, 353], "ζ = 1/8*": [63, 63, 106, 124, 145, 145, 173, 173, 205, 262, 262, 283, 359, 359, 381], "ζ = 1/4*": [79, 79, 94, 177, 177, 177, 185, 185, 218, 240, 240, 312, 373, 373, 410], "ζ = 3/8*": [42, 42, 42, 190, 190, 193, 207, 207, 219, 219, 222, 347, 391, 391, 405], "ζ = 1/2": [-38, -38, -38, 193, 193, 193, 208, 208, 222, 222, 222, 375, 400, 400, 400]}}, "density_of_states": {"bin_width_cm-1": 25, "percent_of_modes": [0, 2, 3, 7, 6, 7, 11, 15, 9, 9, 4, 2, 3, 1, 8, 7, 5, 1], "percent_imaginary": 0.7}, "mean_frequency_cm-1": null, "zero_point_energy_meV_per_atom": null, "vibrational_entropy_J_per_K_mol_atoms": null, "isochoric_heat_capacity_J_per_K_mol_atoms": null}, "structure": {"cell": {"a": 4.696}, "sites": [["Ca", "3c", 0, 0.5, 0.5], ["Si", "1a", 0, 0, 0], ["O", "1b", 0.5, 0.5, 0.5]], "relaxed_in": "r²SCAN", "starting_structure": "a calculated one from the Open Quantum Materials Database"}, "ground_state": {"method": "r²SCAN", "program": "our DFT code", "energy_above_hull_meV_per_atom": 0, "magnetic_order": "none"}, "notes_on_the_results": {"notes": ["With so small a gap the electrons are smeared by 0.15 eV, as a metal's are, which can put some of them across it.", "The band gap in r²SCAN is too small for Born charges, so the LO–TO splitting is left out near Γ, and the top of each band of modes may be too low. So may the highest frequency, and any gap between the bands may be too wide or not be real.", "There are imaginary modes at 2 of the 6 wavevectors that were calculated. The lowest calculated mode is 38i cm⁻¹ at R. It has 100% of its kinetic energy on Ca. Ca moves furthest. So the crystal would distort at 0 K, unless zero-point motion prevents it. Heat can make such a structure stable, which harmonic phonons can't show.", "The sums over the modes don't count as values, since they need every mode to be real. With every imaginary mode, which is 0.7% of all, taken as a real one of the same size, the sums over the zone give a mean frequency of 220 cm⁻¹, a zero-point energy of 40.9 meV per atom, and at 298 K an entropy of 28.2 and a heat capacity of 22.4 J/(K·mol of atoms).", "The remaining notes are on the crystal's structure and ground state.", "In r²SCAN, a gap as narrow as this crystal's is often half the real one, or less."]}, "run_times": {"this_property": ["Our DFT code, r²SCAN single point, 2 runs (5 atoms): 9 s (2,048 k-points) and 10 s (864 k-points) on 4 vCPUs (AMD EPYC).", "Our DFT code, r²SCAN single point, 18 runs: from 12 s (5 atoms, 864 k-points) to 72 s (10 atoms, 1,024 k-points) on 16 vCPUs (AMD EPYC), summing to 10 min.", "phonopy, phonon spectrum and thermal properties from given force constants (5 atoms): 1 s on 4 vCPUs (Intel Xeon).", "phonopy, phonon density of states from given force constants (5 atoms): 2 s on 4 vCPUs (Intel Xeon).", "phonopy, phonon dispersion from given force constants (5 atoms): 1 s on 4 vCPUs (Intel Xeon).", "Together these used 2.7 vCPU-hours."]}}